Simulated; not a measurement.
{"formula": "Ca3Al2Si3O12", "space_group": "Ia-3d", "property": "relaxed structure and ground state", "method": {"name": "SCAN", "program": "VASP 6.6.1", "in_general": "The crystal is relaxed with density functional theory in VASP, a plane-wave PAW code, using SCAN, a meta-GGA functional, with spin. DFT starts from a learned potential's guess (PET-MAD or PET-OMat) where that lies near the starting structure, and from the starting structure too where the guess goes far. A few collinear magnetic orders are tried wherever a moment survives, and the relaxation keeps the starting symmetry unless such an order lowers it. All this is at 0 K, for perfectly ordered crystals, without zero-point energy, spin–orbit coupling, a Hubbard U or long-range dispersion forces. VASP gives the energies, forces and stresses, and our own optimiser moves the atoms and the cell, with the stress corrected for the finite cutoff."}, "structure": {"cell": {"a": 11.817}, "sites": [["Ca", "24c", 0.125, 0, 0.25], ["Al", "16a", 0, 0, 0], ["Si", "24d", 0.375, 0, 0.25], ["O", "96h", 0.0383, 0.0452, 0.6511]], "relaxed_in": "SCAN", "starting_structure": "a measured one from the Crystallography Open Database", "before_relaxation": {"space_group": "Ia-3d", "cell": {"a": 11.847}, "sites": [["Ca", "24c", 0.125, 0, 0.25], ["Al", "16a", 0, 0, 0], ["Si", "24d", 0.375, 0, 0.25], ["O", "96h", 0.0382, 0.0453, 0.6514]]}}, "values": {"volume_Å3_per_atom": 10.31, "density_g_per_cm3": 3.63, "formation_energy_eV_per_atom": -3.346, "band_gap_eV": 5.87, "least_direct_gap_eV": 5.87, "magnetic_order": "none"}, "measured": ["Measured at 293 K: a = 11.847 Å (Geiger and Armbruster, American Mineralogist 82, 740, 1997; COD 9001868). The relaxed volume is 0.8% smaller. In the measured cell, the relaxed fractional coordinates put every atom within 0.01 Å of its measured place."], "notes_on_the_results": {"notes": ["Relaxed Ca₃Al₂Si₃O₁₂: space group Ia-3d, 80 atoms in the primitive cell, 10.31 Å³ per atom, 3.63 g/cm³", "Neighbours: Ca has 8 O (4 at 2.32 and 4 at 2.48 Å). Al has 6 O at 1.92 Å [AlO₆ octahedron]. Si has 4 O at 1.64 Å [SiO₄ tetrahedron, angles 103 to 113°]. O has 1 Si at 1.64 Å, 1 Al at 1.92 Å (Si–O–Al 136°) and 2 Ca at 2.32 and 2.48 Å. The shortest Ca–Si distance is 2.95 Å, Ca–Al 3.30 Å, Al–Si 3.30 Å, Ca–Ca 3.62 Å and Si–Si 3.62 Å.", "Formation energy: −3.346 eV per atom, from fcc Ca (space group Fm-3m), fcc Al (space group Fm-3m), Si (space group Fd-3m) and O₂ molecules.", "Magnetism: no moments survive from a start with parallel spins.", "Band gap (SCAN): 5.87 eV, direct, at Γ."]}, "run_times": {"this_calculation": ["The learned potential PET-MAD, first guess at the structure, which DFT may not use (80 atoms): 11 s on 4 vCPUs (Intel Xeon).", "VASP, SCAN single point (80 atoms, 2×2×2 k-mesh, spin-polarised, light settings): 37 min on 4 vCPUs (AMD EPYC).", "VASP, SCAN single point (80 atoms, 3×3×3 k-mesh): 9.6 min on 16 vCPUs (AMD EPYC).", "The learned potential PET-OMat, finite-difference Hessian to precondition DFT's relaxation (80 atoms): 11 s on 4 vCPUs (AMD EPYC).", "VASP, SCAN relaxation (80 atoms, 2×2×2 k-mesh, 3 steps): 28 min on 16 vCPUs (AMD EPYC).", "VASP, SCAN single point with band energies (80 atoms, 3×3×3 k-mesh, bands at 10 k-points): 29 min on 16 vCPUs (AMD EPYC).", "Together these used 20 vCPU-hours."]}}